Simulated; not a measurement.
{"material": "amorphous C₄₉H₄₀Si₁₁ at 1.890 g/cm³", "family": "covalent amorphous films", "design": {"base": "C", "second": "H", "second_percent": 40, "third": "Si", "third_percent": 11, "fourth": null, "fourth_percent": 0, "packing": 80}, "nominal_atomic_percent": {"C": 49.0, "H": 40.0, "Si": 11.0}, "method": "One cell of this glass, which learned potentials quenched from the melt and DFT then relaxed. One cell's values scatter about the glass's. Springs hindered gas molecules from forming while it was hot, and where there is Si they also hinder any O from bonding to C or H. The density is an input. So fast a quench leaves far more dangling bonds than a real film has, and the composition may really crystallise or unmix. VASP then calculated the cells in r²SCAN+rVV10 at one k-point, without spin. A cell counts as relaxed if no force is over 0.15 eV/Å. A learned potential proposes how the ions follow a strain or a field, and directions in which it slides are pinned. That can leave one cell's modulus a fifth too high. The moduli are Voigt's averages, an upper bound. Neighbours are counted within 0.4 Å of the sum of their covalent radii but not across four-membered rings, and their means are over the atoms other than hydrogen. The mean bond length averages each kind of bond's median, and leaves out bonds to hydrogen. The formation energy is from the elements' crystals and molecules, whose runs had their own cutoff and k-meshes, with no correction. The electrons' responses are plain r²SCAN's. The spectrum is of independent electrons on a finer mesh, with the empty bands raised by HSE06's shift. The index is at 633 nm, from ε∞ in a finite field, with that spectrum's dispersion. A defect's absorption can pull a cell's index below √ε∞.", "check_against_measurements": {"summary": "Against measurements on deposited films, at their measured densities, this method's mean error, and its root-mean-square error in a change, were: Young's modulus 15% high and 31% (9 cases, and 4 with no value); index 31% high and 76% (10 cases, and 7 with no value); dielectric constant κ 4% low and 23% (13 cases, and 1 with no value). Over amorphous materials of all sorts, they were 1% high and 2% for 50 bond lengths, and 1% high and 13% for 53 coordination numbers. The index did no better than predicting no change. No formation energy or thermal conductivity was compared.", "properties": {"Young's modulus": {"bar": "missed, with an error in a change of 31%, against a bar of 22% and 143% for predicting no change", "least_change_taken_as_resolved": "37%"}, "dielectric constant κ": {"bar": "missed, with an error in a change of 23%, against a bar of 15% and 40% for predicting no change", "least_change_taken_as_resolved": "27%"}, "mean bond length": {"bar": "missed, with an error in a change of 2.7% among films, against a bar of 2% and 22% for predicting no change", "least_change_taken_as_resolved": "4%"}, "mean coordination number": {"bar": "missed, with an error in a change of 13% (15% among films), against a bar of 10% and 69% for predicting no change", "least_change_taken_as_resolved": "17%"}}, "failed": {"refractive index": "an error in a change of 76%, against a bar of 3.5% and 18% for predicting no change"}}, "atoms_in_the_cell": {"C": 69, "H": 56, "Si": 16}, "density_g_per_cm3": 1.89, "youngs_modulus_gpa": 96.264, "mean_coordination": 3.576, "mean_bond_length_angstrom": 1.652, "formation_energy_ev_per_atom": 0.102, "pressure_gpa": 4.12, "bulk_modulus_gpa": 79.355, "shear_modulus_gpa": 37.087, "hse06_gap_between_levels_at_gamma_ev": 0.492, "failures": ["It gave no response to a field. Its gap in r²SCAN is under 0.25 eV, which is too narrow for a finite field."], "structure_from_the_learned_potential": {"cubic_cell_side_angstrom": 10.545, "positions_angstrom": {"C": [[2.355, 8.134, 8.98], [2.827, 6.086, 5.034], [9.416, 4.023, 9.82], [5.253, 5.893, 8.832], [3.105, 10.184, 1.989], [5.305, 9.158, 2.164], [1.816, 9.898, 1.632], [5.953, 5.5, 6.449], [7.239, 5.922, 6.724], [7.065, 6.978, 10.253], [3.831, 1.946, 6.574], [8.352, 10.19, 5.386], [3.656, 1.502, 7.84], [2.587, 8.621, 10.285], [4.587, 7.236, 8.997], [5.668, 4.918, 5.149], [7.383, 9.657, 7.626], [4.337, 3.263, 6.339], [3.391, 0.755, 2.883], [5.031, 9.208, 6.451], [10.232, 1.364, 1.108], [6.286, 8.723, 7.141], [8.846, 6.923, 8.139], [0.364, 2.252, 7.572], [0.824, 1.667, 0.094], [8.39, 7.438, 10.449], [7.605, 6.283, 8.023], [4.833, 7.787, 10.256], [4.669, 0.752, 3.363], [1.056, 7.933, 8.549], [4.643, 4.706, 9.784], [10.269, 3.77, 3.334], [4.873, 3.734, 5.158], [5.672, 10.218, 3.088], [8.182, 2.925, 5.838], [3.777, 8.784, 7.137], [8.659, 9.594, 6.773], [3.594, 7.963, 8.192], [4.032, 1.667, 10.225], [0.276, 8.535, 0.247], [5.977, 7.499, 0.444], [8.06, 1.729, 3.135], [2.208, 1.771, 2.913], [4.374, 4.103, 7.501], [0.321, 0.13, 4.116], [8.44, 9.293, 2.492], [6.017, 7.847, 1.873], [9.388, 6.742, 2.502], [3.918, 2.298, 9.026], [3.696, 5.116, 0.402], [0.615, 1.172, 6.473], [9.272, 7.386, 9.365], [9.018, 4.067, 0.802], [2.221, 4.698, 0.286], [4.157, 3.688, 8.799], [0.077, 1.376, 5.024], [5.095, 5.293, 7.5], [7.92, 2.839, 7.37], [1.365, 5.451, 1.321], [4.33, 4.672, 1.71], [4.133, 9.338, 1.475], [6.972, 6.816, 4.262], [6.705, 6.268, 9.089], [6.325, 5.492, 4.092], [3.855, 8.625, 0.299], [0.056, 7.962, 9.545], [0.755, 7.656, 7.106], [7.178, 0.709, 0.452], [1.524, 9.033, 0.568]], "H": [[6.334, 7.466, 4.857], [9.407, 10.182, 7.305], [3.935, 0.595, 10.272], [4.979, 8.881, 5.405], [5.005, 10.299, 6.401], [8.012, 4.493, 0.879], [5.394, 4.889, 1.663], [7.219, 2.418, 3.306], [10.511, 4.503, 5.938], [7.308, 9.954, 5.186], [6.748, 7.966, 6.527], [1.698, 1.113, 6.378], [6.098, 9.864, 4.03], [1.447, 8.219, 6.486], [3.101, 5.266, 4.378], [8.768, 4.745, 9.332], [2.899, 9.334, 6.809], [5.945, 8.179, 8.02], [3.927, 5.197, 2.573], [3.666, 1.285, 5.731], [2.152, 3.624, 0.411], [5.355, 7.104, 2.364], [3.678, 6.2, 0.431], [6.648, 10.494, 10.418], [7.471, 3.776, 7.704], [2.423, 8.757, 4.646], [2.448, 2.524, 2.155], [1.907, 5.39, 2.27], [7.217, 3.184, 5.401], [10.418, 4.442, 9.7], [4.228, 3.602, 1.898], [5.024, 1.514, 4.037], [7.622, 9.394, 8.656], [1.237, 10.156, 4.417], [0.538, 3.236, 7.13], [6.434, 4.964, 3.155], [2.189, 5.671, 5.806], [4.285, 2.187, 0.587], [4.705, 3.222, 4.222], [6.615, 1.639, 0.351], [1.886, 3.51, 5.137], [1.19, 2.136, 8.268], [0.703, 2.608, 10.119], [1.398, 6.508, 1.054], [7.044, 0.152, 7.64], [3.734, 6.454, 5.51], [7.116, 2.109, 7.503], [9.287, 10.062, 9.811], [0.351, 0.186, 6.849], [5.531, 4.258, 10.249], [3.35, 0.479, 8.018], [0.947, 6.599, 6.888], [1.871, 4.92, 9.819], [1.82, 1.693, 0.524], [2.572, 7.454, 2.684], [0.877, 0.878, 9.882]], "Si": [[1.111, 2.728, 4.161], [7.368, 0.244, 2.237], [0.782, 0.612, 2.385], [9.444, 9.488, 4.053], [7.64, 7.599, 2.786], [8.748, 1.439, 4.922], [10.153, 5.104, 1.939], [8.373, 6.202, 5.312], [9.393, 4.198, 4.999], [9.495, 7.836, 6.7], [2.061, 7.451, 4.06], [9.306, 2.48, 8.623], [9.318, 2.679, 2.069], [10.254, 7.369, 4.042], [9.362, 8.2, 1.28], [8.932, 0.85, 10.313]]}}, "structure_relaxed_by_dft": {"cubic_cell_side_angstrom": 10.545, "positions_angstrom": {"C": [[2.363, 8.149, 8.983], [2.93, 6.124, 5.014], [9.373, 4.025, 9.844], [5.242, 5.852, 8.854], [3.145, 10.211, 1.989], [5.325, 9.174, 2.187], [1.851, 9.921, 1.645], [5.975, 5.504, 6.433], [7.255, 5.956, 6.747], [7.07, 6.942, 10.312], [3.794, 1.941, 6.529], [8.381, 10.218, 5.447], [3.622, 1.484, 7.794], [2.605, 8.64, 10.286], [4.596, 7.207, 9.005], [5.733, 4.876, 5.135], [7.165, 9.636, 7.572], [4.34, 3.247, 6.304], [3.422, 0.764, 2.907], [4.895, 9.12, 6.277], [10.229, 1.37, 1.138], [6.233, 8.684, 6.83], [8.841, 6.921, 8.207], [0.364, 2.218, 7.616], [0.815, 1.682, 0.116], [8.398, 7.433, 10.499], [7.591, 6.307, 8.052], [4.862, 7.8, 10.247], [4.682, 0.734, 3.435], [1.056, 7.967, 8.548], [4.646, 4.669, 9.776], [10.286, 3.794, 3.37], [4.906, 3.712, 5.136], [5.672, 10.196, 3.149], [8.206, 2.95, 5.881], [3.725, 8.76, 7.115], [8.544, 9.647, 6.878], [3.606, 7.957, 8.191], [4.001, 1.636, 10.185], [0.293, 8.575, 0.259], [5.992, 7.503, 0.471], [8.081, 1.731, 3.191], [2.239, 1.79, 2.939], [4.397, 4.077, 7.481], [0.35, 0.158, 4.151], [8.474, 9.306, 2.559], [6.051, 7.891, 1.888], [9.429, 6.764, 2.441], [3.904, 2.268, 8.983], [3.692, 5.096, 0.377], [0.579, 1.131, 6.52], [9.298, 7.352, 9.433], [9.015, 4.061, 0.84], [2.232, 4.628, 0.302], [4.158, 3.657, 8.77], [0.115, 1.404, 5.058], [5.125, 5.271, 7.485], [7.918, 2.837, 7.407], [1.37, 5.449, 1.278], [4.355, 4.743, 1.698], [4.172, 9.375, 1.457], [7.071, 6.727, 4.247], [6.7, 6.242, 9.129], [6.408, 5.401, 4.064], [3.9, 8.657, 0.277], [0.065, 7.976, 9.568], [0.711, 7.736, 7.1], [7.154, 0.754, 0.532], [1.556, 9.051, 0.579]], "H": [[6.367, 7.363, 4.786], [9.209, 10.257, 7.497], [3.871, 0.564, 10.236], [4.737, 8.676, 5.279], [4.865, 10.202, 6.1], [8.017, 4.511, 0.954], [5.386, 5.096, 1.651], [7.239, 2.427, 3.357], [0.015, 4.456, 5.995], [7.349, 10.02, 5.158], [6.822, 8.31, 6.006], [1.658, 0.976, 6.462], [6.112, 9.809, 4.072], [1.364, 8.321, 6.458], [2.999, 5.204, 4.435], [8.666, 4.71, 9.376], [2.826, 9.309, 6.846], [6.037, 7.834, 7.466], [3.888, 5.211, 2.566], [3.59, 1.294, 5.681], [2.191, 3.565, 0.523], [5.412, 7.158, 2.442], [3.633, 6.183, 0.335], [6.579, 0.033, 10.484], [7.452, 3.764, 7.757], [2.477, 8.777, 4.608], [2.485, 2.532, 2.169], [1.92, 5.482, 2.228], [7.247, 3.2, 5.42], [10.347, 4.509, 9.693], [4.387, 3.66, 1.875], [5.036, 1.469, 4.141], [7.268, 9.334, 8.62], [1.281, 10.194, 4.445], [0.545, 3.199, 7.162], [6.482, 4.859, 3.127], [2.415, 5.883, 5.944], [4.261, 2.158, 0.552], [4.754, 3.199, 4.193], [6.63, 1.717, 0.493], [1.921, 3.569, 5.162], [1.198, 2.103, 8.308], [0.696, 2.64, 10.17], [1.373, 6.484, 0.924], [6.775, 0.12, 7.569], [3.942, 6.439, 5.27], [7.124, 2.084, 7.516], [9.186, 10.042, 9.885], [0.2, 0.161, 6.85], [5.532, 4.204, 10.249], [3.291, 0.463, 7.965], [0.88, 6.683, 6.831], [1.867, 4.749, 9.819], [1.82, 1.687, 0.537], [2.714, 7.452, 2.661], [0.858, 0.89, 9.903]], "Si": [[1.152, 2.761, 4.196], [7.391, 0.249, 2.299], [0.797, 0.622, 2.413], [9.504, 9.481, 4.114], [7.684, 7.578, 2.787], [8.78, 1.464, 4.974], [10.173, 5.11, 1.939], [8.472, 6.28, 5.395], [9.423, 4.224, 5.059], [9.412, 7.909, 6.812], [2.132, 7.458, 4.022], [9.298, 2.481, 8.664], [9.326, 2.691, 2.115], [10.333, 7.335, 3.991], [9.382, 8.251, 1.288], [8.898, 0.859, 10.367]]}}, "run_times": ["melt and quenches on learned NEPs in LAMMPS, and an anneal on PET-MAD-S 1.6, 6 runs (139 to 141 atoms): 4,845 to 12,437 s each on 4 vCPUs (AMD EPYC, Intel Xeon).", "r²SCAN+rVV10 relaxation in VASP, 6 runs (139 to 141 atoms): 434 to 1,498 s each on 16 vCPUs (AMD EPYC, Intel Xeon).", "r²SCAN response to a field in VASP, with no result, 3 runs: 53 to 103 s each on 16 vCPUs (AMD EPYC, Intel Xeon).", "r²SCAN+rVV10 elastic constants in VASP, 6 runs (139 to 141 atoms): 594 to 1,380 s each on 16 vCPUs (AMD EPYC, Intel Xeon).", "HSE06 levels in VASP, 4 runs (139 to 141 atoms): 76 to 690 s each on 16 vCPUs (AMD EPYC, Intel Xeon).", "r²SCAN optical spectrum in VASP, 4 runs (139 to 141 atoms): 520 to 1,083 s each on 16 vCPUs (AMD EPYC).", "r²SCAN response to a field in VASP (139 atoms): 2,112 s on 16 vCPUs (AMD EPYC).", "r²SCAN+rVV10 force constants in VASP (139 atoms): 774 s on 16 vCPUs (AMD EPYC)."]}